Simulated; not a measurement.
{"series": "The antiphase boundary on (1 1 0) in zinc-blende GaSb, by biaxial strain", "what_changes": "the biaxial strain", "about": "These values are gathered from the members' own records, and the series may have further members that aren't given here. A pair of members is compared in the methods that have both. The methods disagree on it if two put it in opposite orders, each by more than any stated margin, and it's otherwise too close to tell if one is within that margin. Signs are counted likewise. A percentage is null where the mean size is within the margin. Agreement between methods doesn't show that they're right.", "quantities": [{"quantity": "the fault's energy, in mJ/m²", "methods_and_checks": [{"for": ["−2% of biaxial strain", "+2% of biaxial strain"], "about": "r²SCAN relaxed a member in the DFT code, with plane waves and PAW, and any other functional is a single point on that structure, scaled to its own volume but for HSE06 and TASK. The strain lies in the fault's plane, and the crystal is free along the normal. Boundaries of this sort haven't been checked against measurements. The effect of strain or of carriers hasn't been checked against measurements."}, {"for": ["none"], "about": "r²SCAN relaxed a member in the DFT code, with plane waves and PAW, and any other functional is a single point on that structure, scaled to its own volume but for HSE06 and TASK. Boundaries of this sort haven't been checked against measurements."}], "members": [{"member": "−2% of biaxial strain", "r2SCAN": 211.0, "HSE06": 228.0, "PBEsol": 184.0, "LDA": 189.0}, {"member": "none", "r2SCAN": 197.0, "HSE06": 213.0, "PBEsol": 172.0, "LDA": 177.0}, {"member": "+2% of biaxial strain", "note": "In HSE06 the DFT code warned of gap_may_close. That is a numerical caution on a cell with little or no gap, and not a finding.", "r2SCAN": 182.0, "HSE06": 197.0, "PBEsol": 158.0, "LDA": 163.0}], "agreement": {"margin": 2.0, "all methods": {"on_each_member's_sign": {"agree": 3, "disagree": 0}, "on_each_pair's_order": {"agree": 3, "disagree": 0}}, "HSE06 against r2SCAN": {"on_each_member's_sign": {"agree": 3, "disagree": 0}, "on_each_pair's_order": {"agree": 3, "disagree": 0}, "mean_difference": 16.0, "mean_absolute_difference_as_percent_of_the_mean_size": 8.1, "mean_absolute_difference_in_changes_between_members_as_percent_of_their_mean_size": 6.9}, "PBEsol against r2SCAN": {"on_each_member's_sign": {"agree": 3, "disagree": 0}, "on_each_pair's_order": {"agree": 3, "disagree": 0}, "mean_difference": -25.3, "mean_absolute_difference_as_percent_of_the_mean_size": 12.9, "mean_absolute_difference_in_changes_between_members_as_percent_of_their_mean_size": 10.3}, "LDA against r2SCAN": {"on_each_member's_sign": {"agree": 3, "disagree": 0}, "on_each_pair's_order": {"agree": 3, "disagree": 0}, "mean_difference": -20.3, "mean_absolute_difference_as_percent_of_the_mean_size": 10.3, "mean_absolute_difference_in_changes_between_members_as_percent_of_their_mean_size": 10.3}}}, {"quantity": "the narrowing of the gap in the repeated cell, in eV", "methods_and_checks": [{"for": ["−2% of biaxial strain", "+2% of biaxial strain"], "about": "Repeating the fault confines an edge that it doesn't bind, which lessens a narrowing or makes it negative. A lone fault has no such part. r²SCAN relaxed a member in the DFT code, with plane waves and PAW, and any other functional is a single point on that structure, scaled to its own volume but for HSE06 and TASK. Against 12 measured falls of an exciton's energy at stacking faults, HSE06's narrowing had a median error of 23% (0.03 eV). It was within 15% for six of seven faults in 4H-SiC and 78% too large for the (4,1) fault, and 31 to 52% too small in GaN, ZnO and GaAs. Other boundaries' levels weren't checked. Cells half as long again moved five narrowings by 0.02 eV (14%) on average, and more than doubled 3C-SiC's, which is polar. The effect of strain or of carriers hasn't been checked against measurements."}, {"for": ["none"], "about": "Repeating the fault confines an edge that it doesn't bind, which lessens a narrowing or makes it negative. A lone fault has no such part. r²SCAN relaxed a member in the DFT code, with plane waves and PAW, and any other functional is a single point on that structure, scaled to its own volume but for HSE06 and TASK. Against 12 measured falls of an exciton's energy at stacking faults, HSE06's narrowing had a median error of 23% (0.03 eV). It was within 15% for six of seven faults in 4H-SiC and 78% too large for the (4,1) fault, and 31 to 52% too small in GaN, ZnO and GaAs. Other boundaries' levels weren't checked. Cells half as long again moved five narrowings by 0.02 eV (14%) on average, and more than doubled 3C-SiC's, which is polar."}], "members": [{"member": "−2% of biaxial strain", "HSE06": 0.086, "r2SCAN": 0.081, "TASK": 0.115}, {"member": "none", "HSE06": 0.183, "r2SCAN": 0.172, "TASK": 0.214}, {"member": "+2% of biaxial strain", "note": "In HSE06 the DFT code warned of gap_may_close. That is a numerical caution on a cell with little or no gap, and not a finding.", "HSE06": 0.132, "r2SCAN": 0.053, "TASK": 0.152}], "agreement": {"margin": 0.01, "all methods": {"on_each_member's_sign": {"agree": 3, "disagree": 0}, "on_each_pair's_order": {"agree": 2, "disagree": 1}}, "r2SCAN against HSE06": {"on_each_member's_sign": {"agree": 3, "disagree": 0}, "on_each_pair's_order": {"agree": 2, "disagree": 1}, "mean_difference": -0.0317, "mean_absolute_difference_as_percent_of_the_mean_size": 23.7, "mean_absolute_difference_in_changes_between_members_as_percent_of_their_mean_size": 76.3}, "TASK against HSE06": {"on_each_member's_sign": {"agree": 3, "disagree": 0}, "on_each_pair's_order": {"agree": 3, "disagree": 0}, "mean_difference": 0.0267, "mean_absolute_difference_as_percent_of_the_mean_size": 20.0, "mean_absolute_difference_in_changes_between_members_as_percent_of_their_mean_size": 11.3}}}]}